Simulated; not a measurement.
{"formula": "Mo3N2", "space_group": "R-3m", "property": "optical response and colour of a metal", "method": {"name": "r²SCAN", "program": "dft", "known_error": "In our tests on 21 metals, its reflectance near 633 nm missed the measured one by 4 percentage points in the median, but by 19 to 28 in copper, TiN and AuAl₂, and in an earlier test by 38 in VN."}, "notes": ["The spectrum is that of independent particles, without local fields or spin–orbit coupling. The free electrons' damping isn't calculated, but taken as 0.1 eV. The transitions between bands are smeared by 0.1 eV, and their lifetimes, which would smooth peaks and dips, are left out.", "A reflectance is a flat surface's at normal incidence, and the colour is that of its mirror reflection in daylight. They and ε are means over polarisations. The film is free-standing and has that mean ε, and the sunlight is AM1.5G. The sphere is far smaller than the wavelength, and a value for a range is a mean over photon energy. The dip is the lowest clear local minimum from 390 to 750 nm, and its place is only rough.", "The lowest plasmon is taken as the first energy at which ε₁ rises through zero with an ε₂ under 2, or under 5 if that zero is sharp. The strongest peak of energy loss can lie far higher. Over 8 eV ε₁ often grazes zero, so the plasmon can be many eV wide, and another zero could have counted. Its energy hasn't been tested against measurement."], "structure": {"cell": {"a": 2.851, "c": 23.88}, "sites": [["Mo", "3a", 0, 0, 0], ["Mo", "6c", 0, 0, 0.1178], ["N", "6c", 0, 0, 0.2724]], "relaxed_in": "r²SCAN", "starting_structure": "a calculated one from the Open Quantum Materials Database"}, "values": {"unscreened_plasma_energy_of_free_electrons_eV": 5.76, "least_unscreened_plasma_energy_over_polarisations_eV": 4.58, "polarisation_of_plasmon_and_onset": "across c", "lowest_plasmon_eV": 12.95, "interband_onset_eV": null, "reflectance_percent": {"450 nm": 47, "550 nm": 50, "633 nm": 48, "650 nm": 48}, "permittivity_at_633_nm": {"ε1": 6.1, "ε2": 17}, "dip_in_reflectance": {"wavelength_nm": 470, "reflectance_percent": 46}, "interband_ε2": {"0.5 eV": 50, "0.75 eV": 43, "1 eV": 39, "1.25 eV": 28, "1.5 eV": 19, "2 eV": 17, "3 eV": 21, "5 eV": 15}, "colour_CIELAB": {"L*": 76, "a*": -1, "b*": 2, "C*": 3}, "sunlight_absorbed_by_an_opaque_piece_percent": 41, "daylight_through_a_10_nm_film_percent": 23, "width_of_hyperbolic_range_eV": 0.0, "absorption_of_a_small_sphere_in_water_um2_per_um3": {"400 to 700 nm": 11, "700 to 1350 nm": 5.4}, "mean_interband_ε2_from_800_to_2500_nm": 35}, "ground_state": {"method": "r²SCAN", "program": "dft", "energy_above_hull_meV_per_atom": 15, "magnetic_order": "none"}, "notes_on_the_results": {"notes": ["The free electrons' plasma energy is 5.76 eV (6.3 across c and 4.6 along c). The plasmon is given for light polarised across c, where the crystal conducts best. That polarisation's ε₁ first rises through zero at 1.87 eV, but with an ε₂ of 15 that is too damped to count as a plasmon. The lowest zero that is sharp, or has little loss, is the plasmon at 12.95 eV.", "Up to 8 eV, the mean ε₂ of the transitions between bands has a local peak of 22 at 3.2 eV. For light polarised across c, the ε₂ of the transitions between bands is already over 1 at 0.3 eV, the lowest energy that is looked at, so no onset is given. A clear window, in which it stays under 1 just above the plasmon, is looked for only where the plasmon lies under 5 eV.", "The absorption of a small sphere of it in water has no strong, clear peak between 0.5 and 5 eV, but rises to 36 μm² per μm³ by 5 eV. The sphere's plasmon needs ε₁ near −3.5 and a small ε₂.", "From 3.41 eV to 5.00 eV, ε₁ is negative for one polarisation and positive for another, and that is the widest of several such stretches. But to count as hyperbolic it has to be larger in size than ε₂ in both, and no such range is 0.05 eV wide. Within that stretch it comes nearest at 4.52 eV, where ε is −3.3 + 14i across c and 3.9 + 15i along c."]}, "run_times": {"this_property": ["r²SCAN single point with independent-particle optics (5 atoms, 1,323 k-points, 35 empty bands): 2.6 min on 4 vCPUs (AMD EPYC)."]}}